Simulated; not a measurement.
{"formula": "AuInO2", "space_group": "R-3m", "property": "spin–orbit splittings at the band edges", "method": {"name": "r²SCAN with spin–orbit coupling", "program": "dft", "known_error": "In our tests on 11 semiconductors with no atom heavier than tellurium, r²SCAN's split-off energies were typically 5% under the measured ones (in Carrier and Wei, arXiv:cond-mat/0403409), while its gaps are usually too narrow, and its spin splittings have had only one test against measurement (Sakano et al., arXiv:1205.3005)."}, "notes": ["The bands, and so the gap, were made self-consistent with spin–orbit coupling, with no atom moved.", "The crystal has an inversion, which with time reversal keeps every level twofold, so no band's spins are split.", "Coordinates of k are in the reciprocal axes of the conventional cell.", "The remaining notes are on the crystal's structure and ground state.", "The gap of an oxide of Zn, Cd, In or tetravalent Sn in r²SCAN is often half the real one."], "structure": {"cell": {"a": 3.32, "c": 18.549}, "sites": [["Au", "3a", 0, 0, 0], ["In", "3b", 0, 0, 0.5], ["O", "6c", 0, 0, 0.1105]], "relaxed_in": "r²SCAN", "starting_structure": "a calculated one from the Open Quantum Materials Database"}, "values": {"r²SCAN_gap_without_the_coupling_eV": 0.27, "r²SCAN_gap_with_the_coupling_eV": 0.2, "valence_top_at": "zone-boundary point k = (0, 0.5, 1)", "conduction_bottom_at": "Γ", "valence_spin_splitting_meV": 0, "valence_spin_splitting_coefficient_α_eV_Å": 0, "conduction_spin_splitting_meV": 0, "conduction_spin_splitting_coefficient_α_eV_Å": 0}, "ground_state": {"method": "r²SCAN", "program": "dft", "energy_above_hull_meV_per_atom": 26, "magnetic_order": "none"}, "notes_on_the_results": {"notes": ["Without the coupling, neither edge is a threefold level that lies clear of the other bands, so no split-off energy is given."]}, "run_times": {"this_property": ["r²SCAN+SOC single point with band energies (4 atoms, 256 k-points, with a search for the band edges over many further k-points): 8 s on 4 vCPUs (AMD EPYC)."]}}